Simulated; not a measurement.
{"formula": "Au3SnP7", "space_group": "P2_1/m", "property": "self-trapping of a carrier as a small polaron", "of": {"carrier": "electron"}, "method": {"name": "r²SCAN supercell at one k-point, searched from several distortions in PBEsol, with the carrier's self-interaction avoided by taking its energy from an orbital of the distorted, neutral cell and its forces from a run with a twentieth of it", "program": "VASP 6.6.1, with our DFT code for the permittivities", "known_error": "In 34 cases in oxides and halides, of which only three were free holes, it agreed with measurement on whether a carrier traps itself."}, "notes": ["A starting distortion around a single atom was calculated for Sn and Au, and for no other element.", "Only a few of the crystal's bonds and sites were distorted, so a trap elsewhere isn't ruled out.", "The values leave out spin–orbit coupling."], "caution": "The crystal's structure or ground state is in some doubt; see the notes after the results.", "structure": {"cell": {"a": 6.331, "b": 11.06, "c": 6.449, "beta": 108.72}, "sites": [["Au", "2e", 0.0715, 0.25, 0.3157], ["Au", "4f", 0.3146, 0.6, 0.6881], ["Sn", "2e", 0.69, 0.25, 0.9585], ["P", "2e", 0.2635, 0.25, 0.7146], ["P", "4f", 0.1653, 0.0788, 0.8337], ["P", "4f", 0.2004, 0.5882, 0.2908], ["P", "4f", 0.2812, 0.0917, 0.195]], "relaxed_in": "r²SCAN", "starting_structure": "a calculated one from the Materials Project"}, "values": {"trapping_energy_eV": 0.0}, "ground_state": {"method": "r²SCAN", "program": "our DFT code", "energy_above_hull_meV_per_atom": 0, "magnetic_order": "none"}, "notes_on_the_results": {"notes": ["The supercell has 66 atoms, and its images lie 10.4 Å apart. In that cell, at one mean-value k-point, away from Γ, VASP relaxed six starting distortions with PBEsol, in which none bound the electron, and then the likeliest of them with r²SCAN. In r²SCAN, at that k-point, the undistorted cell's lowest empty orbital is 39% on P, 38% on Au and 23% on Sn, counting only what lies within spheres about the atoms, which would miss much of it if it is s-like.", "No self-trapped electron was found. From the likeliest starting structure it spread too far to count as localised in both functionals, even when the forces that it exerts on the atoms were artificially increased. So the trapping energy is given as 0. A large polaron, wider than the cell, isn't ruled out.", "The remaining notes are on the crystal's structure and ground state.", "In r²SCAN, a gap as narrow as this crystal's is often half the real one, or less."]}, "run_times": {"this_property": ["Our DFT code, r²SCAN single point (22 atoms, 24 k-points): 18 s on 4 vCPUs (AMD EPYC).", "Our DFT code, r²SCAN DFPT permittivity and Born charges with their ground state (22 atoms, 18 k-points): 3.5 min on 16 vCPUs (AMD EPYC).", "Our DFT code, r²SCAN DFPT Γ-point phonons with their ground state (22 atoms, 18 k-points): 26 min on 16 vCPUs (AMD EPYC)."]}}